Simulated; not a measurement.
{"formula": "GdAgGe", "space_group": "P-62m", "property": "the elastic constants, and the bulk, shear and Young's moduli, in HSE06+D3", "method": {"name": "small strains in HSE06, starting from the crystal as relaxed in HSE06+D3", "program": "dft", "run_in": "HSE06+D3", "in_general": "The crystal is relaxed in HSE06, with D3 dispersion if its ground state is in HSE06+D3 or has layers, chains or molecules, and strained slightly along each independent direction, in its magnetic order. Each cell's atoms are relaxed on a coarse k-mesh, and r²SCAN's change of stress on a fine one corrects for that, except in magnetic, correlated or nearly gapless insulators. The moduli are Hill's means at 0 K. The DFT code relaxes the crystal and each strained cell's atoms, and gives the stresses. Our own scripts combine them and fit the constants.", "caveats": ["Those differ slightly, which adds to the error of any difference between the runs, and can by itself fail a check."]}, "structure": {"cell": {"a": 7.041, "c": 4.196}, "sites": [["Gd", "3f", 0.4189, 0, 0], ["Ag", "3g", 0.752, 0, 0.5], ["Ge", "1a", 0, 0, 0], ["Ge", "2d", "1/3", "2/3", 0.5]], "relaxed_in": "HSE06+D3", "starting_structure": "a measured one from the Crystallography Open Database"}, "values": {"bulk_modulus_in_HSE06+D3_in_GPa": 99, "shear_modulus_in_HSE06+D3_in_GPa": 65, "Young's_modulus_in_HSE06+D3_in_GPa": 160}, "notes_on_the_results": {"notes": ["The DFT code strained the relaxed crystal in HSE06+D3. Its largest moment is 7.10 μB. Its stresses are corrected for a coarse k-mesh by runs of r²SCAN+rVV10. r²SCAN+rVV10 has next to no gap there, so a second coarse mesh checks that correction.", "Elastic constants in GPa (atoms relaxed under strains of about 2%, x along a and y in the plane of a and b, averaged over magnetic domains): C₁₁ = 170, C₁₂ = 50.8, C₁₃ = 68.9, C₃₃ = 176, C₄₄ = 81.4.", "A polycrystal, by Hill's mean: bulk modulus 99.0 GPa, shear modulus 65.0 GPa, Young's modulus 160 GPa, Poisson's ratio 0.23.", "With 18 k-points on the coarse mesh in place of 12, the bulk and shear moduli are 99.0 and 65.0 GPa, and single strains' stiffnesses move by up to 1%.", "Held at HSE06+D3's lattice and not its own, and with its atoms relaxed, r²SCAN+rVV10 gives a bulk modulus of 108 GPa and a shear modulus of 60.5 GPa."], "on_the_method": {"caveats": ["The DFT code strained the relaxed crystal in HSE06+D3. Its largest moment is 7.10 μB. Its stresses are corrected for a coarse k-mesh by runs of r²SCAN+rVV10.", "With 18 k-points on the coarse mesh in place of 12, the bulk and shear moduli are 99.0 and 65.0 GPa, and single strains' stiffnesses move by up to 1%."]}}, "run_times": {"this_calculation": ["r²SCAN+rVV10 relaxation in a fixed cell for the elastic constants, 9 runs (18 atoms, 308 k-points, spin-polarised): from 6.8 min (6 steps) to 21 min (5 steps) on 16 vCPUs, summing to 1.9 h.", "HSE06+D3 relaxation in a fixed cell for the elastic constants, 9 runs (18 atoms, 12 k-points, spin-polarised): from 16 min (5 steps) to 45 min (7 steps) on 16 vCPUs, summing to 3.8 h.", "r²SCAN+rVV10 single point for the elastic constants, 13 runs (18 atoms, spin-polarised): from 14 s (12 k-points) to 32 s (18 k-points) on 4 vCPUs (AMD EPYC), summing to 4.5 min.", "r²SCAN+rVV10 single point for the elastic constants, 4 runs (18 atoms, 18 k-points, spin-polarised): 12 to 65 s each on 16 vCPUs, summing to 1.7 min.", "r²SCAN+rVV10 single point for the elastic constants, 9 runs (18 atoms, 308 k-points, spin-polarised): 1.7 to 13 min each on 16 vCPUs, summing to 43 min.", "HSE06+D3 single point for the elastic constants, 8 runs (18 atoms, 18 k-points, spin-polarised): 5.2 to 16 min each on 16 vCPUs, summing to 70 min.", "Together these used 122 vCPU-hours."]}}